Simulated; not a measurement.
{"formula": "Ca3Si2O7", "space_group": "P2_1/c", "property": "vacancy", "of": {"defect": "Si vacancy", "site": ["Si", "4e", 0.4325, 0.734, 0.296], "charge": 0}, "method": {"name": "r²SCAN supercell, relaxed in a fixed cell", "program": "dft", "known_error": "In 25 pure metals the vacancy's energy was 0.3 eV from the measured one on average and up to 1.1 eV off, and five vacancies other than O's in compounds with a gap were 0.2 to 1.1 eV too low; no alloy or metallic compound was checked, and of magnetic compounds only two oxides, whose O vacancies were 0.3 and 0.9 eV too high."}, "notes": ["It is in a supercell of 96 atoms that repeats every 10.6 Å.", "In the compound the chemical potential of Si is at most its element's, and wherever it is lower, the vacancy costs less by as much.", "Only the neutral defect was calculated, though in a crystal with a gap a charged one may cost less.", "An element's sites are numbered in the order in which the structure lists them.", "The remaining notes are on the crystal's structure and ground state.", "The gap in r²SCAN is typically 20 to 30% too narrow, by our tests."], "caution": "Some of these results are doubtful; see the notes after them.", "values": {"formation_energy_with_its_atom_put_in_its_element_eV": 11.92, "element_as": "Si (space group Fd-3m)", "change_of_net_moment_muB": 0.0}, "structure": {"cell": {"a": 7.858, "b": 8.89, "c": 10.559, "beta": 119.5}, "sites": [["Ca", "4e", 0.2094, 0.0751, 0.1684], ["Ca", "4e", 0.2849, 0.093, 0.8412], ["Ca", "4e", 0.2896, 0.5587, 0.0089], ["Si", "4e", 0.016, 0.2155, 0.4102], ["Si", "4e", 0.4325, 0.734, 0.296], ["O", "4e", 0.0266, 0.1036, 0.9015], ["O", "4e", 0.0671, 0.1629, 0.5729], ["O", "4e", 0.1567, 0.1415, 0.3568], ["O", "4e", 0.21, 0.6543, 0.2029], ["O", "4e", 0.4214, 0.602, 0.8571], ["O", "4e", 0.451, 0.1021, 0.089], ["O", "4e", 0.4924, 0.2392, 0.3217]], "relaxed_in": "r²SCAN", "starting_structure": "a measured one from the Crystallography Open Database"}, "ground_state": {"method": "r²SCAN", "program": "dft", "energy_above_hull_meV_per_atom": 5, "magnetic_order": "none"}, "notes_on_the_results": {"notes": ["Of the sites that DFT relaxed, the cheapest is Si2. With no atom moved, it would take 17.98 eV in a run without spin, and perhaps far less with spin.", "Relaxing moves the nearest atoms: 4 O by between 0.84 Å inwards and 0.25 Å outwards. That counts only the distance from the site, and the whole move is up to 1.59 Å. The distances that shorten by 0.4 Å or more, to under 3.6 Å, are 1 O–O from 2.77 to 1.44 Å, 1 O–O from 2.62 to 1.45 Å, 1 Ca–O from 4.21 to 3.16 Å, 1 Ca–O from 4.42 to 3.22 Å, 1 Ca–O from 4.05 to 3.32 Å, 1 Ca–O from 4.96 to 3.52 Å and 1 more, which may include new bonds.", "The crystal's gap in r²SCAN is 5.09 eV, and the vacancy leaves 2.0 electrons in it, about 0.4 eV above the valence band, and 2.0 electrons in it, about 1.5 eV above the valence band. Further filled levels lie up to about 0.3 eV above the valence band.", "A learned potential (PET-OMat) gave DFT its first guesses. It also pushed the atoms around this vacancy to look for other minima, and the lowest that it reached in that way led DFT to the form that counts. Such a search can miss a still lower one. Six further starting structures for DFT, on one of the sites, had a new bond or two between the vacancy's anions. Those gave no clearly lower form. Also relaxed: Si2 from the undistorted crystal, 0.45 eV higher (its largest move is O's 1.37 Å, its shortest new contact is O–O at 1.45 Å and its highest filled level lies about 1.6 eV above the valence band); Si2 from a starting structure with bonded anions, 1.01 eV higher (its largest move is O's 1.82 Å, its shortest new contact is O–O at 1.48 Å and its highest filled level lies about 1.5 eV above the valence band); Si1 from a pushed guess, 1.18 eV higher (its largest move is O's 1.41 Å, its shortest new contact is O–O at 1.39 Å and its highest filled level lies about 0.9 eV above the valence band); Si1 from the undistorted crystal, 1.29 eV higher; Si2 from a starting structure with bonded anions, 1.53 eV higher; Si2 from a starting structure with bonded anions, 2.04 eV higher."]}, "run_times": {"this_property": ["The learned potential PET-OMat, relaxations of a supercell with a vacancy (95 atoms, 2 defect positions): 3.1 min on 16 vCPUs (Intel Xeon).", "r²SCAN relaxation in a fixed cell, 11 runs (9 k-points): from 59 s (96 atoms, 6 steps) to 3.2 min (95 atoms, 18 steps) on 16 vCPUs (AMD EPYC), summing to 22 min.", "r²SCAN single point, 25 runs: from 11 s (48 atoms, 18 k-points) to 98 s (95 atoms, 9 k-points, spin-polarised) on 16 vCPUs (AMD EPYC), summing to 27 min.", "Together these used 14 vCPU-hours.", "Its runs, timed or not, include those on the perfect crystal, but not any shared ones behind its element's energy."]}}